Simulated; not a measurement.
{"formula": "RbPdCr2O8", "space_group": "P-3", "property": "magnetic ground state among collinear orders", "method": {"name": "r²SCAN", "program": "dft", "known_error": "On insulators without a U in our tests, it told rightly whether a magnet has a net moment or is an antiferromagnet in 124 of 135, missed measured ordered moments by 0.4 μB on average, and gave an order to 9 of 22 that really have none. Its competing phases and elements may have used any of our builds. Put on one zero, their energies agreed within 0.13 meV per atom in nine of ten, but about one magnetic run in fifty ended in another state."}, "notes": ["The moments are spins alone, and a site's is that within a sphere whose radius is about 0.4 of its atom's shortest bond.", "A label such as O2 counts that element's sites, in the structure's order.", "The nearest spins form triangles, whose three spins can't all be opposed. So a non-collinear order, which this search leaves out, may be lower."], "caution": "Some of these results are doubtful; see the notes after them.", "values": {"magnetic_order": "antiferromagnetic", "kind_of_order_is_decided_in_this_method": true, "net_moment_μB_per_formula_unit": 0.0, "site_moments_μB": {"Pd": [0.47, -0.47], "Cr": [0.03, -0.03], "O2": [0.03, -0.03]}, "list_of_orders_from_another_structure_or_filling": [{"order": "the ground state's order (spins opposed in none of the Pd–Pd pairs at 5.07 Å, all at 5.09 Å and none at 8.04 Å)", "energy_meV_per_magnetic_atom": -4.9}, {"order": "spins opposed in all of the Pd–Pd pairs at 5.07 Å, none at 5.09 Å and all at 8.04 Å", "energy_meV_per_magnetic_atom": -3.1}, {"order": "spins opposed in all of the Pd–Pd pairs at 5.07 Å, none at 5.09 Å and none at 8.04 Å", "energy_meV_per_magnetic_atom": -3.1}, {"order": "spins opposed in all of the Pd–Pd pairs at 5.07 Å, all at 5.09 Å and none at 8.04 Å", "energy_meV_per_magnetic_atom": -1.9}, {"order": "parallel spins", "energy_meV_per_magnetic_atom": 0}]}, "structure": {"cell": {"a": 5.108, "c": 8.039}, "sites": [["Rb", "1a", 0, 0, 0], ["Pd", "1b", 0, 0, 0.5], ["Cr", "2d", "1/3", "2/3", 0.2838], ["O", "2d", "1/3", "2/3", 0.0845], ["O", "6g", 0.0448, 0.3385, 0.3465]], "relaxed_in": "r²SCAN", "starting_structure": "a calculated one from the Alexandria database"}, "ground_state": {"method": "r²SCAN", "program": "dft", "energy_above_hull_meV_per_atom": 20}, "notes_on_the_results": {"notes": ["By their coarse meshes of k-points, the list's energies can be several meV off.", "The runs in the list of orders had another structure, spin state or filling of the orbitals than the ground state, so their energies don't measure the coupling of its spins.", "Spins are opposed in 2/3 of the Pd–Pd pairs at 5.11 Å. The spins form alternating (100) layers, 4.4 Å apart.", "This is the lowest state found from 28 collinear starts. The list's distances and energies, per Pd, are from rougher runs with fewer k-points, on one structure close to the final one. With the two compared states relaxed and with the full k-points, this state lies 4.9 meV per Pd below parallel spins. The list leaves out further states, from 0.0 up.", "Parallel spins gain 63 meV per Pd on leaving the crystal's symmetry, under which the electrons share a degenerate level's orbitals equally. That comes from filling some of those orbitals rather than others, together with the distortion, and mostly from the filling if the atoms hardly move. The comparison of the orders allows for it.", "A distortion to a lower symmetry strains the crystal by up to 2.0% and shifts atoms by up to 0.08 Å, which is averaged out in the structure that is given. Before that averaging, Pd has 6 O (2 at 1.98, 2 at 1.99 and 2 at 2.16 Å).", "Without a U, the gap in r²SCAN of a compound with moments on an open d shell can be several times too narrow."]}}